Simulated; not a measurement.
{"formula": "KFe(SO5)(SO4)", "space_group": "P2_1/m", "property": "electric field gradients and quadrupole couplings", "method": {"name": "r²SCAN+U (U = 2.5 eV on Fe)", "program": "dft", "known_error": "In our tests on 74 crystals, none a known magnet or with a U, 83 quadrupole couplings lay typically 10% from the measured ones, but small ones can be far off, and in four salts with nearly degenerate d orbitals Fe's Mössbauer splittings were mostly 1.6 to 3 times too large."}, "notes": ["The gradients are for atoms at rest. Vzz is the tensor's principal value of largest size. A coupling is the size of eQVzz/h, for the isotope's tabulated quadrupole moment Q (Stone, IAEA, INDC(NDS)-0833, 2021). A site's number counts its element's sites in the structure's order.", "The gradients are those of the magnetic state, whose order, uneven filling of the orbitals or slight distortion can give a site a gradient or an asymmetry that the structure's symmetry forbids. Where it makes a site's atoms differ, the largest is given. An NQR line leaves out the hyperfine field of that order, which would split it.", "The remaining notes are on the crystal's structure and ground state.", "In our tests on oxides, the gap in r²SCAN with a U missed measured ones by 0.5 eV on average, and was about as often too wide as too narrow.", "r²SCAN+U can choose the wrong magnetic order, or give one to a crystal that really has none."], "caution": "Some of these results are doubtful; see the notes after them.", "values": {"sites": {"K": {"Vzz_1e21_V_per_m2": -1.41, "asymmetry": 0.79, "Vzz_axis": "at 27° to its shortest bond (to O)", "isotope": "39K", "quadrupole_coupling_size_MHz": 2.06, "highest_NQR_line_MHz": 1.13}, "Fe": {"Vzz_1e21_V_per_m2": -8.67, "asymmetry": 0.82}, "S1": {"Vzz_1e21_V_per_m2": 4.72, "asymmetry": 0.74, "isotope": "33S", "quadrupole_coupling_size_MHz": 7.92, "highest_NQR_line_MHz": 4.3}, "S2": {"Vzz_1e21_V_per_m2": -2.65, "asymmetry": 0.03, "isotope": "33S", "quadrupole_coupling_size_MHz": 4.45, "highest_NQR_line_MHz": 2.23}, "O1": {"Vzz_1e21_V_per_m2": 12.4, "asymmetry": 0.21, "isotope": "17O", "quadrupole_coupling_size_MHz": 7.67, "highest_NQR_line_MHz": 2.28}, "O2": {"Vzz_1e21_V_per_m2": -22.7, "asymmetry": 0.97, "isotope": "17O", "quadrupole_coupling_size_MHz": 14.0, "highest_NQR_line_MHz": 3.73}, "O3": {"Vzz_1e21_V_per_m2": 33.2, "asymmetry": 0.12, "isotope": "17O", "quadrupole_coupling_size_MHz": 20.5, "highest_NQR_line_MHz": 6.14}, "O4": {"Vzz_1e21_V_per_m2": 14.5, "asymmetry": 0.11, "isotope": "17O", "quadrupole_coupling_size_MHz": 8.99, "highest_NQR_line_MHz": 2.69}, "O5": {"Vzz_1e21_V_per_m2": 12.8, "asymmetry": 0.01, "isotope": "17O", "quadrupole_coupling_size_MHz": 7.92, "highest_NQR_line_MHz": 2.38}, "O6": {"Vzz_1e21_V_per_m2": 14.2, "asymmetry": 0.2, "isotope": "17O", "quadrupole_coupling_size_MHz": 8.77, "highest_NQR_line_MHz": 2.61}, "O7": {"Vzz_1e21_V_per_m2": 14.4, "asymmetry": 0.17, "isotope": "17O", "quadrupole_coupling_size_MHz": 8.92, "highest_NQR_line_MHz": 2.66}}}, "structure": {"cell": {"a": 8.109, "b": 5.194, "c": 8.725, "beta": 91.18}, "sites": [["K", "2e", 0.0307, 0.25, 0.227], ["Fe", "2e", 0.5041, 0.25, 0.2428], ["S", "2e", 0.2357, 0.25, 0.6503], ["S", "2e", 0.6929, 0.25, 0.9021], ["O", "2e", 0.0583, 0.25, 0.641], ["O", "2e", 0.2793, 0.25, 0.4721], ["O", "2e", 0.4549, 0.25, 0.4552], ["O", "2e", 0.5672, 0.25, 0.0213], ["O", "2e", 0.8608, 0.25, 0.9625], ["O", "4f", 0.3043, 0.0168, 0.7198], ["O", "4f", 0.3323, 0.5183, 0.1969]], "relaxed_in": "r²SCAN+U (U = 2.5 eV on Fe)", "starting_structure": "a calculated one from the Alexandria database"}, "ground_state": {"method": "r²SCAN+U", "program": "dft", "energy_above_hull_meV_per_atom": 124, "magnetic_order": "antiferromagnetic"}, "notes_on_the_results": {"notes": ["Where the asymmetry is near 1, Vzz's sign and axis say little."]}, "run_times": {"this_property": ["r²SCAN+U single point with electric field gradients (52 atoms, 60 k-points, spin-polarised): 3.5 min on 16 vCPUs (Intel Xeon)."]}}